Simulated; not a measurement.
{"formula": "Cd2P2Se6", "space_group": "C2/m", "property": "electric field gradients and quadrupole couplings", "method": {"name": "r²SCAN+rVV10", "program": "dft", "known_error": "In our tests on 74 crystals, 83 quadrupole couplings of various elements lay typically 10% from the measured ones, and within 25% four times in five, though small ones can be far off."}, "notes": ["The gradients are for atoms at rest. Vzz is the tensor's principal value of largest size. A site's number counts its element's sites in the structure's order.", "The remaining notes are on the crystal's structure and ground state.", "The gap in r²SCAN+rVV10 is typically 20 to 30% too narrow, by our tests."], "structure": {"cell": {"a": 6.514, "b": 11.284, "c": 7.176, "beta": 107.17}, "sites": [["Cd", "4g", 0, 0.1677, 0], ["P", "4i", 0.4472, 0, 0.835], ["Se", "4i", 0.26, 0, 0.256], ["Se", "8j", 0.244, 0.3392, 0.2596]], "relaxed_in": "r²SCAN+rVV10", "starting_structure": "a calculated one from the Alexandria database"}, "values": {"sites": {"Cd": {"Vzz_1e21_V_per_m2": -1.92, "asymmetry": 0.44, "Vzz_axis": "at 48° to its shortest bond (to Se)"}, "P": {"Vzz_1e21_V_per_m2": -0.034, "asymmetry": 0.39}, "Se1": {"Vzz_1e21_V_per_m2": 43.8, "asymmetry": 0.12}, "Se2": {"Vzz_1e21_V_per_m2": 44.0, "asymmetry": 0.14}}}, "ground_state": {"method": "r²SCAN+rVV10", "program": "dft", "energy_above_hull_meV_per_atom": 0, "magnetic_order": "none"}, "run_times": {"this_property": ["r²SCAN+rVV10 single point with electric field gradients (10 atoms, 160 k-points): 10 s on 16 vCPUs (Intel Xeon)."]}}